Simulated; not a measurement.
{"formula": "SbAsSe3", "space_group": "Pnma", "property": "doping limits", "method": {"name": "r²SCAN+rVV10 supercells of the charged native defects, at one k-point, corrected for their size, and set against HSE06's band edges", "program": "VASP 6.6.1, with our DFT code for the band edges and the permittivity, and pydefect 0.10.1 for the correction", "known_error": "Where two crystals' limits differed by 0.75 eV or more, the one with the lower value had reached the higher measured carrier density in 26 of 26 p-type pairs, mostly against three oxides, and 36 of 47 n-type ones, and in wide gaps the limits can be too hopeful by 0.7 eV or more."}, "notes": ["A limit is the Fermi level at which the first of these native defects costs nothing, and says nothing of whether a dopant dissolves or is shallow.", "The remaining notes are on the crystal's structure and ground state.", "Without spin–orbit coupling, a narrow gap in r²SCAN+rVV10 of a compound of Sb, Te, Hg or Tl can be too wide as well as too narrow."], "caution": "Some of these results are doubtful; see the notes after them.", "values": {"host_band_gap_eV": 0.93, "p_type_limit_above_valence_band_eV": 0.01, "n_type_limit_below_conduction_band_eV": 0.16, "growth_for_these_limits": "the best for each doping"}, "structure": {"cell": {"a": 9.62, "b": 3.872, "c": 13.866}, "sites": [["Sb", "4c", 0.0293, 0.25, 0.1361], ["As", "4c", 0.1468, 0.25, 0.555], ["Se", "4c", 0.1656, 0.25, 0.9725], ["Se", "4c", 0.2991, 0.25, 0.7099], ["Se", "4c", 0.5023, 0.25, 0.1199]], "relaxed_in": "r²SCAN+rVV10", "starting_structure": "a calculated one from the Alexandria database"}, "ground_state": {"method": "r²SCAN+rVV10", "program": "our DFT code", "energy_above_hull_meV_per_atom": 14, "magnetic_order": "none"}, "notes_on_the_results": {"notes": ["The limits are from vacancies of Sb, As and Se; interstitial Sb, As and Se; the antisites Se on Sb, Se on As, Sb on As, As on Sb, Sb on Se and As on Se. Net charges are in brackets, with any spin. With its electrons paired, each is taken at its usual charges. Unpaired electrons are tried where one of those states has a level for them. A listed state needn't be the defect's stable one anywhere in the gap, and at a high charge may include carriers that the host traps beside it. The supercell has 60 atoms, and its images lie 9.6 Å apart. There, at one mean-value k-point, away from Γ, VASP relaxed 39 defect structures with PBEsol, and then, with r²SCAN+rVV10, each defect's best at each charge that it held. A relaxation stops, often at its first step in the second functional, once it is predicted to gain under 4 meV more in the first or 8 meV in the second, and that gain is counted. One that runs out of steps may have up to 50 meV left. The size correction (after Kumagai and Oba) uses a static permittivity of 23 to 132 by axis.", "Aligned by the mean electrostatic potential, HSE06's valence-band top lies 0.14 eV below r²SCAN+rVV10's, and its conduction-band bottom 0.14 eV above r²SCAN+rVV10's, whose gap is 0.65 eV with the supercell's settings. These values leave out spin–orbit coupling, which narrows the ground state's gap by 0.03 eV. The chemical potentials are bounded by the crystal's competing phases, calculated in our DFT code with r²SCAN+rVV10 at 0 K. Any lower form of its own formula is ignored. These energies put the crystal 14 meV per atom above its competing phases of other formulas, which is within the functional's error, so it is taken as level with them, which narrows the chemical potentials' range or fixes them.", "p-type limit: 0.01 eV, counted from the valence-band top into the gap. With the Fermi level there, interstitial As (3+) costs nothing. By HSE06's edges that is too near the edge to tell whether p-type doping is hindered. This is with chemical potentials, counted from the elements at 0 K, of −0.72 eV for Sb, −0.34 eV for As and 0.00 eV for Se, in equilibrium with elemental Se, solid As₂Se₃ from the Materials Project and solid Sb₂Se₃ from the Materials Project.", "In that growth, with the Fermi level at the valence-band top, the formation energies, in the order in which the donors would pin it, are −0.03 eV for interstitial As (3+), 0.06 eV for interstitial As (5+), 0.08 eV for the Se vacancy (2+), 0.04 eV for Sb on As (+, spin 1/2), 0.14 eV for interstitial Sb (3+), 0.45 eV for interstitial Sb (5+), 0.85 eV for interstitial Sb (4+, spin 1/2), 0.28 eV for Se on As (+), 0.46 eV for Se on Sb (+) and 0.96 eV for the Se vacancy (+, spin 1/2). Where a defect costs more at a greater charge, by these energies it never takes that charge with the Fermi level in the gap. Interstitial As (3+) has 4 Se at 2.41 to 2.91 Å.", "n-type limit: 0.16 eV, counted from the conduction-band bottom into the gap. With the Fermi level there, the Sb vacancy (3−) costs nothing. By HSE06's edges that is too near the edge to tell whether n-type doping is hindered. This is with chemical potentials, counted from the elements at 0 K, of −0.38 eV for Sb, 0.00 eV for As and −0.23 eV for Se, in equilibrium with elemental As, solid As₂Se₃ from the Materials Project and solid Sb₂Se₃ from the Materials Project.", "In that growth, with the Fermi level at the conduction-band bottom, the formation energies, in the order in which the acceptors would pin it, are −0.48 eV for the Sb vacancy (3−), −0.32 eV for the As vacancy (3−), −0.01 eV for As on Se (−), 0.54 eV for the As vacancy (2−, spin 1/2), 0.67 eV for the Se vacancy (2−), 0.54 eV for Sb on Se (−), 1.77 eV for interstitial Se (2−) and 2.06 eV for interstitial Se (−, spin 1/2). Around the Sb vacancy (3−), its 5 nearest Se (at first 2.62 to 3.09 Å away) move about 0.05 Å outwards.", "Interstitial As (4+), Sb on As (2+), As on Sb (2+) and As on Sb (+) are left out, since each doesn't hold that charge here, and takes electrons from the valence band or from distant atoms. Whether a defect holds a charge was tested only in PBEsol or r²SCAN, so a state that is left out might be held with the Fermi level between r²SCAN's band edge and HSE06's. The p-type limit lies beyond r²SCAN's own band edge, so such a state could pin the Fermi level sooner. A hole or an electron in a wide orbital that is made of a band's own states is taken to move with that band's edge from r²SCAN to HSE06. The formation energies above include that change, which is 0.27 eV for interstitial Sb (5+), 0.14 eV for interstitial Sb (4+, spin 1/2), 0.27 eV for interstitial As (5+), 0.14 eV for Sb on As (+, spin 1/2) and 0.14 eV for the As vacancy (2−, spin 1/2)."]}, "run_times": {"this_property": ["Our DFT code, r²SCAN single point, 2 runs (20 atoms): 14 s (20 k-points) and 42 s (72 k-points) on 4 vCPUs.", "Our DFT code, r²SCAN single point with band energies (20 atoms, 48 k-points, bands at 75 k-points): 3 s on one H100 GPU.", "Our DFT code, r²SCAN single point with band energies, 4 runs (20 atoms, 48 k-points): from 17 s (bands at 17 k-points) to 67 s (bands at 24 k-points) on 4 vCPUs, summing to 2.1 min.", "Our DFT code, HSE06 single point with band energies (20 atoms, 32 k-points, bands at 9 k-points): 10 min on 32 vCPUs (Intel Xeon).", "Our DFT code, r²SCAN single point with band energies (20 atoms, 48 k-points, bands at 4 k-points): 35 s on 4 vCPUs (Intel Xeon 6975P-C).", "Our DFT code, r²SCAN DFPT Γ-point phonons, permittivity and Born charges with their ground state (20 atoms, 72 k-points, further k-points of its own for the field's response): 14 s on one H100 GPU.", "pydefect, finite-size charge corrections, 57 runs: 2 to 5 s each on 4 vCPUs (AMD EPYC), summing to 3.2 min.", "Its runs, timed or not, include those on the perfect crystal, and any on an element, but not those behind its hull of competing phases."]}}